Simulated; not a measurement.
{"formula": "CoSb2O3Br2", "space_group": "P-1", "property": "band gap", "method": {"name": "HSE06, without phonons or spin–orbit coupling, but for the values that name the coupling", "program": "dft", "known_error": "In our tests on 44 magnetic insulators of 3d metals, HSE06 missed the measured gap, mostly an edge of absorption, by 0.7 eV on average, and was usually too wide."}, "notes": ["Whether the gap is direct is judged in the zone of the magnetic cell, which is twice as large as the crystal's primitive cell and folds its bands.", "Excitations within a partly filled d shell can absorb light far below this gap.", "That is with the moments along c, and is only an estimate, since a magnet's band edges may be other states in the two methods.", "The remaining notes are on the crystal's structure and ground state.", "r²SCAN+U+rVV10 can choose the wrong magnetic order, or give one to a crystal that really has none."], "values": {"band_gap_eV": 3.5, "gap_type": "indirect, but nearly direct", "least_direct_gap_eV": 3.51, "band_gap_with_spin_orbit_eV": 3.44, "sizes_of_the_largest_moments_within_atomic_spheres_μB": {"Co": 2.56}}, "structure": {"cell": {"a": 5.28, "b": 8.001, "c": 7.845, "alpha": 88.71, "beta": 80.69, "gamma": 82.48}, "sites": [["Co", "2i", 0.0225, 0.288, 0.4846], ["Sb", "2i", 0.3988, 0.9735, 0.7002], ["Sb", "2i", 0.4284, 0.5273, 0.7086], ["O", "2i", 0.2653, 0.471, 0.4866], ["O", "2i", 0.2767, 0.7589, 0.6386], ["O", "2i", 0.2847, 0.0837, 0.4834], ["Br", "2i", 0.1519, 0.7809, 0.2055], ["Br", "2i", 0.2485, 0.297, 0.1309]], "relaxed_in": "r²SCAN+U+rVV10 (U = 2.3 eV on Co)", "starting_structure": "a calculated one from the Materials Project"}, "ground_state": {"method": "r²SCAN+U+rVV10", "program": "dft", "energy_above_hull_meV_per_atom": 0, "band_gap_eV": 2.91, "band_gap_with_spin_orbit_eV": 2.85, "magnetic_order": "antiferromagnetic"}, "notes_on_the_results": {"notes": ["The gap with spin–orbit coupling is HSE06's, less the 0.06 eV that the coupling takes from the gap in r²SCAN+U+rVV10 on this structure."]}, "run_times": {"this_property": ["HSE06 single point with band energies (32 atoms, 16 k-points, bands at 7 k-points, spin-polarised): 2.2 min on 32 vCPUs (AMD EPYC)."]}}